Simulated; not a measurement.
{"step": "CO* → C* + O*", "covered_by": "O*, 16 in the cell, or 10.9 a nm²", "face": "θ-CuAl₂(001)", "about": "Part of a network of reactions for the thermal atomic layer deposition of CuAl2 on itself. The slab was cut from the crystal at rev-vdW-DF2's lattice (a = 6.044, c = 4.870 Å), and is 7.1 Å thick, with its lowest 55% of atoms held and Al outermost. In rev-vdW-DF2 it had the lowest surface energy of 29 endings of 9 low-index faces that aren't polar, each in its smallest cell, at chemical potentials midway between those of the film's equilibria with its two neighbouring solids. In rev-vdW-DF2's tests of this slab with Cl, CO and an adatom, a finer k-mesh than the energies' moved an energy of adsorption by up to 0.07 eV (5.8%), a wider cell (where the site was the same) by 0.02 eV (1.8%), and more held layers by 0.10 eV (8.0%), where the percentages are of those energies' mean size. The film is taken to be this form of the crystal, though it may grow in another, or be amorphous.", "method": "Plane-wave PAW DFT in our DFT code. rev-vdW-DF2 made the structures and vibrations, from starts that learned potentials proposed, and r²SCAN+rVV10, optB88-vdW and RPBE are single points on those structures. optB88-vdW is close kin to rev-vdW-DF2, so their agreement shows little. RPBE has no dispersion, so it binds large fragments too weakly, to the slab and to each other. A star marks what is adsorbed. Energies are electronic, with no zero-point energy unless they say so. PET-MAD ran with D3 dispersion. The slab is Al64Cu24, with its lowest 48 atoms held, in a cell of 1.46 nm² by 22.5 Å, with a dipole correction. Its k-mesh is 3×3 for structures and 3×3 for energies, which are extrapolated from a Gaussian smearing of 0.2 eV. Each energy had a search for lower electronic states. rev-vdW-DF2's also tested for a magnet, and the other methods have spin only where it found one. In a bond or a structure the slab's atoms are marked (s) and the layer's (l), and z is from the slab's highest atom under the layer alone. Atoms count as bonded within 1.22 times the sum of their covalent radii plus 0.1 Å, and hollows of different stacking aren't told apart. Wavenumbers are with the slab held still, so by the reduced mass the stretch of a bond to one of its atoms is too low, by up to about half where that atom is much the lighter. The layer is held still too, so the stretch of a heavy atom's bond to one of its light atoms can be several times too low. The layer's copies are spectators, and whatever the equation names is added to them. Every structure has that same count, which stay whole on the slab but are arranged anew, and its energy is taken against the layer alone, as its own search arranged it, which needn't be the lowest way. What is added can squeeze the spectators into the rest of a small cell, which can cost more than on a wide face at this coverage. Only a metal atom that is added, bare or in a complex, may bond to spectators, and not if one of its ligands is their like. Any other bond to one counts as another species, and so as another step. Whether such a layer would form, or last at a process's temperature, isn't tested here. Each reactant and product is at its lowest found, in a cell of its own with the whole layer.", "the_layer_alone_in_rev-vdW-DF2": {"copies_by_their_bonds": {"O to 3 Al": 11, "O to 2 Al": 4, "O to 2 Al and 1 Cu": 1}, "it_rebuilds_the_face": "It moves atoms of the slab by up to about 1.8 Å."}, "search": "The learned potential PET-MAD began 18 scans and 40 guesses with the bonds half made, tried tops in 64 further arrangements of the spectators, and refined the lowest. DFT tried 3 of its lowest paths, and a lower one may exist. Moves between sites, of the spectators too, are taken to be faster than the step.", "known_errors": ["Against 15 barriers of small molecules on Ru, Rh, Ir and NiAl, derived from measurements (three are those of functionals that match molecular beams, one of them RPBE), the mean absolute error was 0.41 eV (46% of the mean size) in rev-vdW-DF2, 0.50 (55%) in r²SCAN+rVV10, 0.35 (39%) in optB88-vdW and 0.16 (18%) in RPBE. On average rev-vdW-DF2 put the 7 from the gas 0.56 eV (77%) too low, the 5 splittings on the surface 0.29 eV (31%) too low and the 3 recombinations 0.28 eV (22%) too high. In rev-vdW-DF2, 29 differences between them of over 0.2 eV (0.87 on average) were 58% off, and 86% had the right sign. So rev-vdW-DF2 missed our pass mark (0.2 eV and 25%, with differences under 50% off and 85% right in sign). RPBE met it. Trends between faces are barely tested. No measured case had a halogen, a precursor or a large ligand, or was on Mo or a silicide.", "That check is of clean faces. Among spectators only two values were checked, water's binding among O on Ru and CO's barrier to burning among O on Rh (with 0.44 of a layer, against the measured 0.5), and the mean absolute error was 0.18 eV (20% of the mean size) in rev-vdW-DF2, 0.33 (37%) in r²SCAN+rVV10, 0.18 (21%) in optB88-vdW and 0.27 (30%) in RPBE. These are too few for a pass.", "A lower arrangement may exist. A fragment that is no step's reactant has seldom had such a start.", "Of 161 random states and tops on covered faces, a search twice as long from another seed found one lower by over 0.1 eV for 29 (18%), by 1.12 eV at most, and only a higher one for 25. It found one for 1 of the 2 that had none.", "In 14 random cases with no spin in the narrower cells, VASP's r²SCAN+rVV10 gave the saddles' heights over their two ends within 0.008 eV of this program's on average (1.0% of their mean size), and 0.04 eV at worst."], "outcome": "The top is a saddle that was converged on DFT's forces, with a negative curvature along its mode. DFT relaxations from its two sides gave the structures before and after it. Those could stop at 0.05 eV/Å, so either may be a shelf and no true minimum. The saddle's mode hardly changes the reacting C–O distance, so it's mainly another motion, such as a turn, a slide or an approach to the slab.", "top_above_the_reactants_eV": {"covered": {"rev-vdW-DF2": 0.52, "r²SCAN+rVV10": 0.52, "optB88-vdW": 0.69, "RPBE": 0.63, "range": "0.17 eV, 29% of their mean size (0.17 eV without RPBE)"}, "clean": {"rev-vdW-DF2": 0.38, "r²SCAN+rVV10": 0.15, "optB88-vdW": 0.37, "RPBE": 0.49}}, "top_above_the_free_molecule_eV": {"covered": {"rev-vdW-DF2": -0.62, "r²SCAN+rVV10": -0.98, "optB88-vdW": -0.56, "RPBE": 0.44, "range": "1.42 eV, 218% of their mean size (0.42 eV without RPBE)", "signs": "differ, but only by RPBE's"}, "clean": {"rev-vdW-DF2": -0.44, "r²SCAN+rVV10": -0.65, "optB88-vdW": -0.5, "RPBE": 0.28}}, "top_above_the_products_eV": {"covered": {"rev-vdW-DF2": 3.2, "r²SCAN+rVV10": 3.51, "optB88-vdW": 3.62, "RPBE": 3.12, "range": "0.50 eV, 15% of their mean size (0.42 eV without RPBE)"}, "clean": {"rev-vdW-DF2": 2.48, "r²SCAN+rVV10": 2.44, "optB88-vdW": 2.59, "RPBE": 2.65}}, "reaction_energy_eV": {"covered": {"rev-vdW-DF2": -2.68, "r²SCAN+rVV10": -2.99, "optB88-vdW": -2.93, "RPBE": -2.49, "range": "0.50 eV, 18% of their mean size (0.31 eV without RPBE)", "signs": "agree"}, "clean": {"rev-vdW-DF2": -2.1, "r²SCAN+rVV10": -2.29, "optB88-vdW": -2.22, "RPBE": -2.15}}, "rise_of_the_top_from_the_clean_face_eV": {"rev-vdW-DF2": -0.18, "r²SCAN+rVV10": -0.33, "optB88-vdW": -0.06, "RPBE": 0.17, "range": "0.50 eV, 270% of their mean size (0.27 eV without RPBE)", "signs": "differ, but only by RPBE's"}, "rates": {"about": "By transition-state theory, at kT/h over the highest in free energy of the top and the two sides, with no tunnelling, diffusion or count of equivalent paths. Where two fragments meet, a constant is per site, and is to be multiplied by both coverages. The adsorbate's atoms vibrate harmonically on a rigid slab, with imaginary modes and those under 50 cm⁻¹ raised to that, which understates the entropy of what is loosely bound. They leave out the layer's own vibrations and the entropy of its arrangements.", "°C": [200, 300, 400], "forward": {"rev-vdW-DF2_zero_point_change_to_the_top_eV": -0.02, "rev-vdW-DF2_prefactor_over_the_top_at_300_°C_per_s": "4.6e+12", "log10_rate_constant_per_s": {"rev-vdW-DF2": [7.3, 8.2, 8.9], "r²SCAN+rVV10": [7.3, 8.3, 8.9], "optB88-vdW": [5.5, 6.7, 7.6], "RPBE": [6.2, 7.3, 8.1], "range": [1.8, 1.6, 1.3], "range_without_RPBE": [1.8, 1.6, 1.3]}}, "backward": {"rev-vdW-DF2_zero_point_change_to_the_top_eV": -0.03, "rev-vdW-DF2_prefactor_over_the_top_at_300_°C_per_s": "8.1e+12", "log10_rate_constant_per_s": {"rev-vdW-DF2": [-20.9, -15.0, -10.8], "r²SCAN+rVV10": [-24.2, -17.7, -13.1], "optB88-vdW": [-25.4, -18.7, -13.9], "RPBE": [-20.1, -14.3, -10.2], "range": [5.3, 4.4, 3.7], "range_without_RPBE": [4.5, 3.7, 3.1]}}, "from_the_gas": {"about": "Of an ideal gas that is trapped at every collision, and then either leaves or takes this step, on 15 sites a nm². It assumes a free way to where the path begins, which may be a ready hole in the layer, so the real chance may be orders of magnitude lower.", "collisions_per_site_and_s_at_10_Pa": [15000.0, 14000.0, 13000.0], "log10_chance_per_collision_if_the_way_in_is_free": {"rev-vdW-DF2": [0.0, 0.0, -0.2], "r²SCAN+rVV10": [0.0, 0.0, 0.0], "optB88-vdW": [0.0, -0.1, -0.3], "RPBE": [-9.2, -8.3, -7.6], "range": [9.2, 8.3, 7.6], "range_without_RPBE": [0.0, 0.1, 0.3]}}}, "in_rev-vdW-DF2": {"apart": {"CO*": "C to 2 Al and 1 Cu; O to 1 Al", "C*": "C to 3 Al and 1 Cu", "O*": "O to 3 Al"}, "along_the_path": {"before": {"eV_against_the_top_on_the_structures_mesh": -0.01, "parting_C1–O2_Å": 1.41, "bonded": "C to 3 Al and 1 Cu; O to 1 Al"}, "top": {"eV_against_the_top_on_the_structures_mesh": 0.0, "parting_C1–O2_Å": 1.43, "bonded": "C to 3 Al and 1 Cu; O to 1 Al"}, "after": {"eV_against_the_top_on_the_structures_mesh": -1.62, "parting_C1–O2_Å": 3.02, "bonded": "C to 4 Al and 1 Cu; O to 2 Al"}}, "at_the_top": {"bonds_to_the_slab_Å": {"C1–Cu(s)": [2.03], "C1–Al(s)": [2.08, 2.09, 2.25], "O2–Al(s)": [1.78]}, "own_bonds_Å": {"C1–O2": 1.43}, "bader_charge_e": -2.45, "bader_charges_e": {"C1": -1.19, "O2": -1.26}, "work_function_eV": {"the_layer_alone": 4.5, "with_it": 4.53}, "wavenumbers_cm-1": "207 286 397 503 585 867", "to_the_nearest_spectators_Å": ["O2–O(l) 2.72", "C1–O(l) 2.79", "O2–O(l) 2.86"], "structure_Å": "C1 0.00 0.00 -1.35; O2 -0.84 0.23 -0.21; Al(s) -0.46 -0.55 -3.48; Cu(s) 0.47 1.57 -2.53; Al(s) 0.02 -2.00 -0.79; Al(s) 2.06 -0.13 -1.03; Al(s) -2.15 1.36 -0.64; O(l) -3.10 0.11 -1.73; O(l) 1.70 -1.78 -0.04; O(l) -1.49 2.97 -0.69"}}, "doubts": ["The barrier to getting through the layer from the gas has no estimate here, and may be what limits this step.", "Some of these results are doubtful; see the notes after them."], "notes_on_the_results": {"doubts": ["CO*, with the layer, moves an atom of the slab by about 2.19 Å, so it doesn't simply lie on the face as that was cut.", "In rev-vdW-DF2 1 of 5 starts of CO* didn't stay as they were. The lowest of those became C* + O*, 1.14 eV below the given state, which may be short-lived.", "C*, with the layer, moves an atom of the slab by about 2.04 Å, so it doesn't simply lie on the face as that was cut.", "O*, with the layer, moves an atom of the slab by about 1.99 Å, so it doesn't simply lie on the face as that was cut.", "On a rigid slab the saddle has no imaginary mode, so its lowest one is left out of the rates.", "The top, with the layer, moves an atom of the slab by about 1.63 Å, so it doesn't simply lie on the face as that was cut."]}, "run_times": ["a search for a fragment's layers with the learned potential PET-MAD (120 atoms): 2,505 s on 16 vCPUs (AMD EPYC).", "anneals by molecular dynamics, and relaxations with a learned potential, and not DFT (104 atoms): 102 s on one shared H100.", "relaxations with a learned potential, and not DFT (104 atoms): 1 s on one shared H100.", "rev-vdW-DF2 relaxation of a slab in our DFT code, 5 runs (104 atoms): 111 to 545 s each on 16 vCPUs (AMD EPYC, Intel Xeon).", "rev-vdW-DF2 single point on a slab in our DFT code, with a search for lower electronic states, 3 runs (104 to 106 atoms): 130 to 257 s each on 16 vCPUs (AMD EPYC, Intel Xeon).", "a search for a fragment's poses with the learned potential PET-MAD (90 atoms): 152 s on 16 vCPUs (AMD EPYC).", "a search for a step's saddles with the learned potential PET-MAD, 2 runs (90 to 106 atoms): 742 to 2,478 s each on 16 vCPUs (AMD EPYC, Intel Xeon).", "a search for a fragment's poses among spectators with the learned potential PET-MAD (106 atoms): 384 s on 16 vCPUs (AMD EPYC).", "rev-vdW-DF2 search for a saddle and its ends in our DFT code, with the learned potential PET-MAD choosing the steps (106 atoms): 1,016 s on 16 vCPUs (AMD EPYC).", "r²SCAN+rVV10 single point on a slab in our DFT code, with a search for lower electronic states, 2 runs (104 to 106 atoms): 146 to 461 s each on 16 vCPUs (AMD EPYC, Intel Xeon).", "optB88-vdW single point on a slab in our DFT code, with a search for lower electronic states, 2 runs (104 to 106 atoms): 37 to 44 s each on 16 vCPUs (AMD EPYC).", "RPBE single point on a slab in our DFT code, with a search for lower electronic states, 2 runs (104 to 106 atoms): 32 to 79 s each on 16 vCPUs (AMD EPYC, Intel Xeon).", "rev-vdW-DF2 force constants of an adsorbate by finite differences in our DFT code (106 atoms): 335 s on 16 vCPUs (Intel Xeon)."]}